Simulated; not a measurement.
{"formula": "MgMn2S4", "space_group": "P2/m", "property": "effective masses", "method": {"name": "r²SCAN without spin–orbit coupling or phonons, as the bare bands' conductivity masses, averaged over each edge's carriers at 300 K", "program": "The DFT code and BoltzTraP2 26.3.1", "known_error": "We have no test on magnets, whose masses depend strongly on the functional."}, "notes": ["A carrier's mass is the harmonic mean over directions.", "The distance to the next band is the least at one k-point, among the states within 0.1 eV of the edge.", "The moments are held in their order, which a real crystal may have lost at 300 K. Another order, even of nearly the same energy, can halve or double a heavy mass.", "Values are capped at 50 mₑ. A heavier mass is only rough, and the interpolation's noise can make it far too light.", "The remaining notes are on the crystal's structure and ground state.", "r²SCAN can choose the wrong magnetic order, or give one to a crystal that really has none."], "caution": "The crystal's structure or ground state is in some doubt; see the notes after the results.", "values": {"electron_mass_mₑ": 2.1, "electron_masses_by_direction_mₑ": {"along b": 0.87, "along [10−1]": 4.1, "at 3° from [101]": "over 50"}, "electron_density_of_states_mass_mₑ": 6.8, "effective_density_of_conduction_states_at_300_K_per_cm3": 4.4e+20, "distance_to_the_next_conduction_band_of_its_spin_eV": 0.44, "hole_mass_mₑ": 1.2, "hole_masses_by_direction_mₑ": {"at 21° from [101]": 0.85, "along b": 1.1, "at 22° from a": 2.5}, "hole_density_of_states_mass_mₑ": 3.9, "effective_density_of_valence_states_at_300_K_per_cm3": 1.9e+20, "distance_to_the_next_valence_band_of_its_spin_eV": 0.01}, "structure": {"cell": {"a": 6.032, "b": 3.404, "c": 6.355, "beta": 91.74}, "sites": [["Mg", "1a", 0, 0, 0], ["Mn", "1d", 0.5, 0, 0], ["Mn", "1f", 0, 0.5, 0.5], ["S", "2m", 0.205, 0, 0.6659], ["S", "2n", 0.2886, 0.5, 0.1598]], "relaxed_in": "r²SCAN", "starting_structure": "a calculated one from the Materials Project"}, "ground_state": {"method": "r²SCAN", "program": "dft", "energy_above_hull_meV_per_atom": 77, "magnetic_order": "antiferromagnetic"}, "notes_on_the_results": {"notes": ["Electrons: 0.87 mₑ along b, 4.13 along [10−1] and 130 at 3° from [101], with a harmonic mean of 2.13. Their density-of-states mass, with all bands and valleys, is 6.75 mₑ. At the edge's own wavevector, the next band of its spin lies 0.55 eV higher. Among the states within 0.1 eV of the edge, that vertical distance falls to about 0.44 eV.", "The magnetic cell is twice as large as the crystal's primitive cell. That folds the bands, so the next band can be the same one, brought from another wavevector.", "The remaining notes are on the crystal's structure and ground state.", "Another structure of this formula, one from the Materials Project in space group Imma, lies 35 meV per atom below the crystal.", "In its magnetic order, a distortion shifts atoms by up to 0.01 Å, which is averaged out in the structure that is given.", "Without a U, the gap in r²SCAN of a compound with moments on an open d shell can be several times too narrow."]}, "run_times": {"this_property": ["r²SCAN single point with band energies, 7 runs (14 atoms, 162 k-points, spin-polarised): from 11 s (bands at 2 k-points) to 78 s (bands at 320 k-points) on 16 vCPUs (AMD EPYC), summing to 4.4 min.", "BoltzTraP2, band interpolation and Boltzmann transport (14 atoms, 10 bands, 667 irreducible k-points): 43 s on 4 vCPUs (AMD EPYC).", "Together these used 73 vCPU-minutes."]}}